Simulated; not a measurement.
{"formula": "Ba2TiRuO6", "space_group": "Fm-3m", "property": "magnetic moments under pressure", "method": {"name": "r²SCAN, from cells of slightly less and more volume with the shape and atoms relaxed, at 0 K", "program": "dft", "known_error": "In our tests of r²SCAN on three strongly magnetic metals, the net moment's fall with pressure was within 12% of the measured one in two of them, but three times too small in YFe₂, and in 29 crystals whose d ln m/d ln V was 1 or more, another meta-GGA found no magnetic order in half, and typically differed by a factor of two in the rest."}, "notes": ["The remaining notes are on the crystal's structure and ground state.", "Without a U, r²SCAN can turn an insulating oxide or halide with moments into a metal.", "r²SCAN can give a metal moments that are too large, or that the real one lacks, and can choose the wrong order."], "caution": "The crystal's structure or ground state is in some doubt; see the notes after the results.", "structure": {"cell": {"a": 7.994}, "sites": [["Ba", "8c", 0.25, 0.25, 0.25], ["Ti", "4a", 0, 0, 0], ["Ru", "4b", 0.5, 0.5, 0.5], ["O", "24e", 0.2486, 0, 0]], "relaxed_in": "r²SCAN", "starting_structure": "a calculated one from the Alexandria database"}, "values": {"log_moment_slope_with_log_volume": 0.27, "hydrostatic_bulk_modulus_GPa": 183}, "ground_state": {"method": "r²SCAN", "program": "dft", "energy_above_hull_meV_per_atom": 8, "magnetic_order": "ferromagnetic"}, "notes_on_the_results": {"notes": ["With 2% less and more volume (steps of 0.02 in ln V), and the shape and atoms relaxed, in the same magnetic order, the pressure changes by +3.83 and −3.49 GPa, which is a bulk modulus of 183 GPa.", "The integral of the spin density's size, which is 0.23 μB per atom, changes by −0.53% when squeezed and by +0.56% when stretched, so d ln m/d ln V is 0.27. The net moment doesn't change.", "The remaining notes are on the crystal's structure and ground state.", "The Ru ions lie on a symmetry axis and, by a rough count from the net moment, may have their d level partly filled. Uniform strains that split it led to no clearly lower state, but no run started from a Jahn–Teller distortion that alternates from ion to ion. So r²SCAN could have missed a gap that needs such a distortion, or an order of the orbitals or charges.", "The ground state leaves out spin–orbit coupling, which is strong on Ru, and can change or remove the moments, and with them the order and any gap."]}, "run_times": {"this_property": ["r²SCAN relaxation in a fixed cell, 3 runs (10 atoms, 9×9×9 k-mesh, spin-polarised): from 7 s (1 step) to 12 s (3 steps) on 16 vCPUs (AMD EPYC), summing to 31 s."]}}